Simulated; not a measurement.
{"film": "amorphous In–Ga oxide (In:Ga = 1:2)", "defect": "one added H", "method": "Plane-wave PAW DFT in VASP 6.6.1, with the potentials In_d, Ga_d_GW, Zn, O and H, at 450 eV, in a periodic amorphous cell of about 72 metal atoms, made self-consistent at the one k-point (¼, ¼, ¼). Each run begins with a rough one in PBEsol, which in a charged cell gives a BRMIX warning, as it starts from neutral atoms. Every run is a single point at a structure that r²SCAN relaxed in our DFT code, in a cell that a learned potential had quenched. A defect's structure is a minimum from a search about one site. It needn't be the lowest there, nor its charge the stable one. The cell has one defect for about 100 O, and a uniform background cancels any charge. Its O are matched to the perfect film's by the least movement, which also names any vacant site, and a distance from the defect is from the nearest of that site and its H. r²SCAN and LAK are meta-GGAs, and HSE06 is a screened hybrid. A shift is a core electron's binding energy, as XPS sees it, less its element's mean in the perfect cell. An initial-state shift has no hole, and is that of the depth of r²SCAN's 1s level, for the metals too. A shift with the hole comes from the cost in total energy of taking an electron from one atom's O 1s, In 3d, Ga 2p or Zn 2p shell and out of the cell, while the valence electrons relax, without spin, and the atoms and the other core electrons are held. That cost less the 1s level's depth is set against its mean over eight O, or two atoms of that metal, drawn at random from the perfect cell, and the difference is added to the initial-state shift. A defect's cell is aligned with the perfect one on the levels of the half of the atoms that lie furthest from the defect. The atoms described are any hydroxyl's O, the nearest metal to any H on metal and, where electrons are trapped, the nearby metal or pair of metals whose spheres gain most s electrons in r²SCAN. Beside an H, those must also match the metals that hold the electrons in our DFT code. If that leaves no O or no metal, the most changed one is added, which is that within 4 Å whose 1s level the defect moves most, up or down. In, Ga and Zn count as bonded to O within 2.65, 2.35 and 2.5 Å, and to H within 2.45, 2.2 and 2.25, and H to O within 1.3.", "film's_making": "The film is modelled by 8 cubic, periodic and stoichiometric cells of 180 atoms, with no surface and no hydrogen of their own. A learned potential cooled each from a melt, at 10 K/ps from 1,900 to 700 K, at no pressure. r²SCAN relaxed the cells to zero pressure, though a cube keeps a shear stress of about 1 GPa, and aged them: it put a vacancy (neutral, and +2) or a proton at each O, or a hydride beside each metal atom, relaxed, undid that and relaxed again, and kept any form that was over 0.04 eV lower with no O–O or metal–metal bond. A wider search can still find lower ones. A sputtered or ALD film isn't made so, and its structure may differ.", "known_errors": "An initial-state shift can have the wrong sign beside a defect: in our first 450 or so defects, r²SCAN's hole added 0.4 to 1.0 eV at a hydroxyl, and took 0.3 to 1.0 eV from a metal with trapped electrons, 0.2 ± 0.1 from a hydride's metal and 0.1 ± 0.2 from an O beside a vacancy. Beside a charged defect that was alone, with no free carriers, the shifts would be roughly 0.2 eV higher for each positive charge and lower for each negative one, which can be 100% of them, and that isn't added. The few drawn atoms leave the zero of the shifts with a hole unsure by about 0.04 eV, or 8% of a shift of 0.5 eV. In five defects' cells, a cutoff of 600 eV or four k-points moved r²SCAN's shifts by at most 0.01 eV, or 2% of their mean size. Between gases, such shifts were within about 5% of those of PySCF with all electrons, though each metal had only two or three gases. No larger cell was tried, and no second code has repeated a film.", "lab_check": "Against hydroxyls' measured O 1s shifts in eight crystalline hydroxides and oxyhydroxides, r²SCAN's were 14% (0.16 eV) off on average, mostly too small, which passes our bar of 25%. LAK's and HSE06's were 12% off. In amorphous InGaZnO₄, ZnGa₂O₄ and ZnAl₂O₄, seven separations of O 1s from a metal's line, less the same in that metal's own oxide, were 92% (0.23 eV) off in r²SCAN, which misses that bar, though the sources themselves scatter by 0.1 to 0.3 eV. The shifts of metal–metal bonds in GaSe and InSe had the right sign and were 33% too small, but are too few for a test. No shift at a vacancy or a hydride was checked.", "series": "XPS shifts: added H atoms in amorphous In–Ga oxide (In:Ga = 1:2)", "cell": {"name": "cell 2, site 131", "atoms_with_no_defect": "In24 Ga48 O108", "side_Å": 13.1, "film's_density_g/cm³": 5.82}, "charge": "−1", "hydrogen_is": "H on metal", "atoms_within_4_Å_of_the_defect_or_described_below,_by_their_numbers_in_this_cell,_xyz_in_Å": "H 180: 0.00 0.00 0.00; Ga 37: -1.45 -0.48 0.97; In 21: 1.41 0.84 -0.91; O 78: 0.16 -0.05 -2.43; O 93: -1.80 1.35 0.94; O 170: -0.22 -1.37 2.05; O 86: 2.50 -0.19 0.71; O 131: -2.22 -1.42 -0.44; In 3: -0.63 -1.94 -1.76; O 77: 0.93 -2.55 -0.35; O 109: 1.15 2.51 0.63; Ga 54: 1.48 -1.99 1.41; O 76: -2.46 0.94 -1.99; Ga 64: -2.61 2.04 -0.52; O 179: 0.65 2.47 -2.30; Ga 36: 0.09 2.75 2.16; Ga 24: -0.99 1.50 -3.03; O 81: -0.49 1.41 3.21; O 101: -2.92 -0.77 2.25; O 97: 3.28 -0.08 -1.97; In 16: 0.34 -0.46 3.92; O 127: 2.21 -1.18 3.09", "about_this_form": ["This form came from a search for H on metal, which usually isn't the lowest at this charge: in r²SCAN a hydroxyl beside a metal–metal bond is often lower."], "atoms": [{"line": "O 1s of atom 101", "is": "the most changed O within 4 Å", "neighbours_(and_how_many_O_each_metal_has)": "Ga at 1.83 Å (4 O), Ga at 1.98 Å (4 O), In at 2.08 Å (6 O)", "from_the_defect_Å": 3.77, "in_the_perfect_film": "Ga at 1.85 Å (4 O), Ga at 1.87 Å (4 O), In at 2.08 Å (5 O)", "moved_from_there_Å": 0.19, "initial-state_shift_in_r²SCAN_eV": -0.33, "of_which_the_change_from_the_perfect_film_eV": -0.33, "shift_with_the_hole_eV": {"r²SCAN": -0.28, "LAK": -0.26, "HSE06": -0.29}}, {"line": "Ga 2p of atom 37", "is": "the nearest metal to an H on metal", "neighbours": "O at 1.86, 1.86, 1.87 and 1.98 Å; H at 1.81 Å; nearest metal In at 2.97 Å", "from_the_defect_Å": 1.81, "in_the_perfect_film": "O at 1.83, 1.83, 1.85 and 1.87 Å; nearest metal In at 3.00 Å", "moved_from_there_Å": 0.24, "initial-state_shift_in_r²SCAN_eV": -0.42, "of_which_the_change_from_the_perfect_film_eV": -0.13, "shift_with_the_hole_eV": {"r²SCAN": -0.59, "LAK": -0.65, "HSE06": -0.61}}], "other_atoms_within_4_Å": {"columns": "the atom (and its neighbours), its distance from the defect in Å, its initial-state shift in r²SCAN, and the change in that from the perfect film, in eV", "rows": ["In 21 (5 O and 1 H, was 6 O) 1.87 0.46 -0.06", "O 78 (In3Ga) 2.43 -0.65 -0.28", "O 93 (InGa2, was Ga2) 2.44 -0.60 -0.30", "O 170 (InGa2) 2.48 -0.42 -0.14", "O 86 (In2Ga2) 2.61 0.11 -0.09", "O 131 (In2Ga2) 2.68 -0.07 -0.19", "In 3 (6 O) 2.69 -0.68 -0.09", "O 77 (InGa2) 2.74 -0.46 -0.06", "O 109 (InGa2) 2.83 0.33 0.13", "Ga 54 (6 O) 2.85 -0.07 0.03", "O 76 (Ga3) 3.30 -0.37 0.04", "Ga 64 (4 O) 3.35 -0.54 -0.11", "O 179 (In3Ga) 3.44 0.30 -0.01", "Ga 36 (4 O) 3.50 0.00 0.07", "Ga 24 (5 O) 3.52 -0.10 -0.12", "O 81 (In2Ga) 3.54 -0.41 -0.09", "O 97 (In2Ga) 3.83 0.09 -0.03", "In 16 (6 O) 3.96 -0.34 -0.13", "O 127 (In2Ga2) 3.98 -0.29 -0.10"]}, "initial-state_shifts_in_r²SCAN_of_the_cell's_108_O": {"mean_change_from_the_perfect_film_of_the_13_within_4_Å_eV": -0.11, "greatest_eV": {"here": 0.89, "at_the_same_sites_in_the_perfect_film": 0.82}, "number_over_+0.8_eV": {"here": 2, "at_the_same_sites_in_the_perfect_film": 1}}, "rough_addition_to_the_shifts_beside_the_defect_if_it_were_alone,_with_no_background_or_free_carriers,_as_a_point_charge_in_the_film's_calculated_static_permittivity_eV": -0.2, "mean_seconds_for_one_hole_on_16_vCPUs,_with_the_last_two_starting_from_r²SCAN's_orbitals": {"the start in PBEsol": 265, "r²SCAN": 413, "LAK": 646, "HSE06": 3098}, "run_times": ["r²SCAN ground state, with core levels and field gradients, in VASP, 2 runs (180 to 181 atoms): 780 to 935 s each on 16 vCPUs (AMD EPYC).", "single points with a core hole in r²SCAN, then LAK, then HSE06, in VASP, 2 runs (181 atoms): 4,315 to 4,532 s each on 16 vCPUs (AMD EPYC, Intel Xeon).", "LAK ground state, with core levels and field gradients, in VASP (181 atoms): 898 s on 16 vCPUs (Intel Xeon).", "HSE06 ground state, with core levels and field gradients, in VASP (181 atoms): 2,881 s on 16 vCPUs (Intel Xeon)."]}